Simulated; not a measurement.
{"series": "Core levels after adsorption of SiCl4 on AlN(10-10)", "what_changes": "how the surface is ended", "about": "These values are gathered from the members' own records, and the series may have further members that aren't given here. A pair of members is compared in the methods that have both. The methods disagree on it if two put it in opposite orders, each by more than any stated margin, and it's otherwise too close to tell if one is within that margin. Signs are counted likewise. A percentage is null where the mean size is within the margin. Agreement between methods doesn't show that they're right.", "quantities": [{"quantity": "Si 2p3/2 binding energy from the clean face's vacuum level, in eV", "methods_and_checks": ["Plane-wave PAW DFT in VASP 6.6.1, as the difference of total energies with and without a core hole, corrected on a surface for the hole's periodic images. Each functional takes the same structure, which r²SCAN+rVV10 in our DFT code relaxed, mostly from a learned potential's proposal. Each element's binding energies are tied to one measured line, so the functionals' agreement on their size shows little, and it's their changes between members that test them. The runs have a frozen core, and on our test molecules r²SCAN's 2p shifts of Al, Si, P and S were on average 6 to 7% larger than all-electron PySCF's, by up to 0.6 eV, and some metals' were off by as large a share or more. A small shift whose initial- and final-state parts nearly cancel can be off by a larger one. A member with unlike atoms of an element gives the sort that its note names. Unless the quantity names an element, that atom can be of another element from one member to the next, as the one that binds comes first. Outside metals each face has its own zero, its vacuum level, so a change of binding energy between faces includes that of their potentials, and spectra wouldn't show it as it stands. Members can differ in their site and coverage, and their own records have the known errors."], "members": [{"member": "AlN(10-10), with one NH₂ on each top Al and one H on each top N", "note": "2p3/2 of Si in SiCl4, bonded to 4 Cl, and to 2 N of the surface; its sort is unchecked against measurements", "r²SCAN": 106.7, "HSE06": 106.81, "PBEsol": 106.47}, {"member": "AlN(10-10), with one OH on each top Al and one H on each top N", "note": "2p3/2 of Si in SiCl4, bonded to 4 Cl, and to 2 O of the surface; its sort is unchecked against measurements", "r²SCAN": 108.05, "HSE06": 108.15, "PBEsol": 107.76}], "agreement": {"margin": 0.1, "all methods": {"on_each_member's_sign": {"agree": 2, "disagree": 0}, "on_each_pair's_order": {"agree": 1, "disagree": 0}}, "HSE06 against r²SCAN": {"on_each_member's_sign": {"agree": 2, "disagree": 0}, "on_each_pair's_order": {"agree": 1, "disagree": 0}, "mean_difference": 0.105, "mean_absolute_difference_as_percent_of_the_mean_size": 0.1, "mean_absolute_difference_in_changes_between_members_as_percent_of_their_mean_size": 0.7}, "PBEsol against r²SCAN": {"on_each_member's_sign": {"agree": 2, "disagree": 0}, "on_each_pair's_order": {"agree": 1, "disagree": 0}, "mean_difference": -0.26, "mean_absolute_difference_as_percent_of_the_mean_size": 0.2, "mean_absolute_difference_in_changes_between_members_as_percent_of_their_mean_size": 4.4}}}, {"quantity": "shift from free SiCl4's Si bonded to 4 Cl, in eV", "methods_and_checks": ["Plane-wave PAW DFT in VASP 6.6.1, as the difference of total energies with and without a core hole, corrected on a surface for the hole's periodic images. Each functional takes the same structure, which r²SCAN+rVV10 in our DFT code relaxed, mostly from a learned potential's proposal. Each element's binding energies are tied to one measured line, so the functionals' agreement on their size shows little, and it's their changes between members that test them. The runs have a frozen core, and on our test molecules r²SCAN's 2p shifts of Al, Si, P and S were on average 6 to 7% larger than all-electron PySCF's, by up to 0.6 eV, and some metals' were off by as large a share or more. A small shift whose initial- and final-state parts nearly cancel can be off by a larger one. A member with unlike atoms of an element gives the sort that its note names. Unless the quantity names an element, that atom can be of another element from one member to the next, as the one that binds comes first. Outside metals each face has its own zero, its vacuum level, so a change of binding energy between faces includes that of their potentials, and spectra wouldn't show it as it stands. Members can differ in their site and coverage, and their own records have the known errors."], "members": [{"member": "AlN(10-10), with one NH₂ on each top Al and one H on each top N", "note": "2p3/2 of Si in SiCl4, bonded to 4 Cl, and to 2 N of the surface; counted from free SiCl4's Si bonded to 4 Cl; its sort is unchecked against measurements", "r²SCAN": -3.5, "HSE06": -3.47, "PBEsol": -3.51}, {"member": "AlN(10-10), with one OH on each top Al and one H on each top N", "note": "2p3/2 of Si in SiCl4, bonded to 4 Cl, and to 2 O of the surface; counted from free SiCl4's Si bonded to 4 Cl; its sort is unchecked against measurements", "r²SCAN": -2.15, "HSE06": -2.13, "PBEsol": -2.22}], "agreement": {"margin": 0.1, "all methods": {"on_each_member's_sign": {"agree": 2, "disagree": 0}, "on_each_pair's_order": {"agree": 1, "disagree": 0}}, "HSE06 against r²SCAN": {"on_each_member's_sign": {"agree": 2, "disagree": 0}, "on_each_pair's_order": {"agree": 1, "disagree": 0}, "mean_difference": 0.025, "mean_absolute_difference_as_percent_of_the_mean_size": 0.9, "mean_absolute_difference_in_changes_between_members_as_percent_of_their_mean_size": 0.7}, "PBEsol against r²SCAN": {"on_each_member's_sign": {"agree": 2, "disagree": 0}, "on_each_pair's_order": {"agree": 1, "disagree": 0}, "mean_difference": -0.04, "mean_absolute_difference_as_percent_of_the_mean_size": 1.4, "mean_absolute_difference_in_changes_between_members_as_percent_of_their_mean_size": 4.4}}}, {"quantity": "Cl 2p3/2 binding energy from the clean face's vacuum level, in eV", "methods_and_checks": ["Plane-wave PAW DFT in VASP 6.6.1, as the difference of total energies with and without a core hole, corrected on a surface for the hole's periodic images. Each functional takes the same structure, which r²SCAN+rVV10 in our DFT code relaxed, mostly from a learned potential's proposal. Each element's binding energies are tied to one measured line, so the functionals' agreement on their size shows little, and it's their changes between members that test them. The runs have a frozen core, and on our test molecules r²SCAN's 2p shifts of Al, Si, P and S were on average 6 to 7% larger than all-electron PySCF's, by up to 0.6 eV, and some metals' were off by as large a share or more. A small shift whose initial- and final-state parts nearly cancel can be off by a larger one. A member with unlike atoms of an element gives the sort that its note names. Unless the quantity names an element, that atom can be of another element from one member to the next, as the one that binds comes first. Outside metals each face has its own zero, its vacuum level, so a change of binding energy between faces includes that of their potentials, and spectra wouldn't show it as it stands. Members can differ in their site and coverage, and their own records have the known errors."], "members": [{"member": "AlN(10-10), with one NH₂ on each top Al and one H on each top N", "note": "2p3/2 of Cl in SiCl4, bonded to Si; the mean of 2 at 202.12 and 2 at 202.45 in r²SCAN; its sort is unchecked against measurements", "r²SCAN": 202.29, "HSE06": 202.26, "PBEsol": 202.32}, {"member": "AlN(10-10), with one OH on each top Al and one H on each top N", "note": "2p3/2 of Cl in SiCl4, bonded to Si; its sort is unchecked against measurements", "r²SCAN": 203.16, "HSE06": 203.15, "PBEsol": 203.17}], "agreement": {"margin": 0.1, "all methods": {"on_each_member's_sign": {"agree": 2, "disagree": 0}, "on_each_pair's_order": {"agree": 1, "disagree": 0}}, "HSE06 against r²SCAN": {"on_each_member's_sign": {"agree": 2, "disagree": 0}, "on_each_pair's_order": {"agree": 1, "disagree": 0}, "mean_difference": -0.02, "mean_absolute_difference_as_percent_of_the_mean_size": 0.0, "mean_absolute_difference_in_changes_between_members_as_percent_of_their_mean_size": 2.3}, "PBEsol against r²SCAN": {"on_each_member's_sign": {"agree": 2, "disagree": 0}, "on_each_pair's_order": {"agree": 1, "disagree": 0}, "mean_difference": 0.02, "mean_absolute_difference_as_percent_of_the_mean_size": 0.0, "mean_absolute_difference_in_changes_between_members_as_percent_of_their_mean_size": 2.3}}}, {"quantity": "shift from free SiCl4's Cl bonded to Si, in eV", "methods_and_checks": ["Plane-wave PAW DFT in VASP 6.6.1, as the difference of total energies with and without a core hole, corrected on a surface for the hole's periodic images. Each functional takes the same structure, which r²SCAN+rVV10 in our DFT code relaxed, mostly from a learned potential's proposal. Each element's binding energies are tied to one measured line, so the functionals' agreement on their size shows little, and it's their changes between members that test them. The runs have a frozen core, and on our test molecules r²SCAN's 2p shifts of Al, Si, P and S were on average 6 to 7% larger than all-electron PySCF's, by up to 0.6 eV, and some metals' were off by as large a share or more. A small shift whose initial- and final-state parts nearly cancel can be off by a larger one. A member with unlike atoms of an element gives the sort that its note names. Unless the quantity names an element, that atom can be of another element from one member to the next, as the one that binds comes first. Outside metals each face has its own zero, its vacuum level, so a change of binding energy between faces includes that of their potentials, and spectra wouldn't show it as it stands. Members can differ in their site and coverage, and their own records have the known errors."], "members": [{"member": "AlN(10-10), with one NH₂ on each top Al and one H on each top N", "note": "2p3/2 of Cl in SiCl4, bonded to Si; the mean of 2 at -4.59 and 2 at -4.27 in r²SCAN; counted from free SiCl4's Cl bonded to Si; its sort is unchecked against measurements", "r²SCAN": -4.43, "HSE06": -4.46, "PBEsol": -4.37}, {"member": "AlN(10-10), with one OH on each top Al and one H on each top N", "note": "2p3/2 of Cl in SiCl4, bonded to Si; counted from free SiCl4's Cl bonded to Si; its sort is unchecked against measurements", "r²SCAN": -3.56, "HSE06": -3.57, "PBEsol": -3.52}], "agreement": {"margin": 0.1, "all methods": {"on_each_member's_sign": {"agree": 2, "disagree": 0}, "on_each_pair's_order": {"agree": 1, "disagree": 0}}, "HSE06 against r²SCAN": {"on_each_member's_sign": {"agree": 2, "disagree": 0}, "on_each_pair's_order": {"agree": 1, "disagree": 0}, "mean_difference": -0.02, "mean_absolute_difference_as_percent_of_the_mean_size": 0.5, "mean_absolute_difference_in_changes_between_members_as_percent_of_their_mean_size": 2.3}, "PBEsol against r²SCAN": {"on_each_member's_sign": {"agree": 2, "disagree": 0}, "on_each_pair's_order": {"agree": 1, "disagree": 0}, "mean_difference": 0.05, "mean_absolute_difference_as_percent_of_the_mean_size": 1.3, "mean_absolute_difference_in_changes_between_members_as_percent_of_their_mean_size": 2.3}}}]}